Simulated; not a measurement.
{"formula": "Ba3ZnRu2O9", "space_group": "P6_3/mmc", "property": "phonon spectrum", "method": {"name": "harmonic phonons by finite displacements in r²SCAN", "program": "The DFT code for the forces and phonopy 4.13 for the interpolation, with our own scripts for the force constants and sums", "known_error": "In our tests of r²SCAN on magnetic insulators, mostly with a U, the highest optical frequency at Γ, without any longitudinal shift, was typically 1% from the measured one and at worst 35% (17 crystals), and the entropy, which lacks the spins' part, up to 22% too low (4)."}, "notes": ["The force constants are from frozen waves at 4 distinct wavevectors, on a superlattice that is at least 11 Å across.", "The LO–TO splitting is from Born charges and ε∞ found by perturbation theory with PBEsol+U, on the crystal as relaxed in PBEsol+U, with a U of 3.5 eV on Ru, so the longitudinal modes and the highest frequency are less sure than the rest.", "The sums over the modes are given whether or not the crystal survives to each temperature, and leave out anharmonicity, thermal expansion and the spins' part.", "An instability between the calculated wavevectors could be missed, as could a weak one to a uniform strain.", "The Debye temperature is that of a Debye spectrum with the same mean frequency, and can lie far from the usual one, which rests on the sound waves.", "The dispersion's lines are in the reciprocal axes of the conventional cell, and run from Γ up to the wave that doubles the primitive cell. A point with * is interpolated, which is least sure for the lowest branches, and can make a real mode imaginary. At ζ = 0 the longitudinal modes have their shift for that direction.", "The remaining notes are on the crystal's structure and ground state.", "r²SCAN can choose the wrong magnetic order, or give one to a crystal that really has none."], "caution": "The crystal's structure or ground state is in some doubt; see the notes after the results.", "structure": {"cell": {"a": 5.779, "c": 14.187}, "sites": [["Ba", "2b", 0, 0, 0.25], ["Ba", "4f", "1/3", "2/3", 0.0898], ["Zn", "2a", 0, 0, 0], ["Ru", "4f", "1/3", "2/3", 0.654], ["O", "6h", 0.5164, 0.0328, 0.25], ["O", "12k", 0.1716, 0.3432, 0.5838]], "relaxed_in": "r²SCAN", "starting_structure": "a calculated one from the Materials Project"}, "values": {"has_imaginary_modes": false, "highest_frequency_cm-1": 758, "optical_frequencies_at_gamma_cm-1": [56, 56, 58, 58, 74, 74, 84, 93, 94, 95, 101, 105, 106, 106, 107, 113, 113, 119, 119, 128, 128, 128, 128, 132, 132, 148, 149, 157, 161, 163, 163, 173, 173, 173, 173, 179, 201, 205, 205, 240, 243, 243, 247, 253, 254, 258, 258, 292, 292, 299, 299, 320, 325, 325, 326, 326, 354, 360, 364, 383, 383, 387, 387, 416, 416, 423, 423, 492, 492, 493, 493, 498, 552, 552, 563, 563, 569, 582, 584, 620, 620, 631, 631, 664, 706, 754, 758], "frequencies_at_zone_boundary_cm-1": {"A": [30, 30, 30, 30, 64, 64, 72, 72, 72, 72, 89, 89, 98, 98, 110, 110, 110, 110, 121, 121, 122, 122, 122, 122, 127, 127, 130, 130, 130, 130, 167, 167, 167, 167, 187, 187, 191, 191, 191, 191, 194, 194, 249, 249, 250, 250, 252, 252, 252, 252, 295, 295, 295, 295, 326, 326, 326, 326, 357, 357, 365, 365, 385, 385, 385, 385, 420, 420, 420, 420, 492, 492, 492, 492, 557, 557, 557, 557, 568, 568, 583, 583, 626, 626, 626, 626, 703, 703, 756, 756], "M": [67, 76, 78, 78, 80, 83, 83, 84, 86, 87, 94, 94, 96, 99, 99, 104, 113, 115, 118, 124, 124, 128, 135, 135, 143, 151, 159, 164, 170, 171, 172, 172, 177, 179, 182, 188, 206, 215, 217, 217, 220, 222, 233, 252, 260, 260, 264, 269, 277, 279, 280, 287, 298, 300, 308, 308, 309, 319, 344, 347, 356, 360, 382, 385, 413, 414, 418, 421, 429, 435, 459, 491, 491, 492, 524, 535, 551, 554, 556, 566, 618, 619, 628, 628, 646, 665, 675, 709, 732, 751], "L": [73, 73, 79, 79, 80, 80, 84, 84, 87, 87, 94, 94, 97, 97, 102, 102, 107, 107, 123, 123, 131, 131, 135, 135, 150, 150, 166, 166, 168, 168, 175, 175, 177, 177, 180, 180, 193, 193, 225, 225, 233, 233, 236, 236, 256, 256, 268, 268, 279, 279, 284, 284, 299, 299, 308, 308, 317, 317, 340, 340, 360, 360, 383, 383, 415, 415, 417, 417, 433, 433, 476, 476, 491, 491, 530, 530, 552, 552, 561, 561, 623, 623, 631, 631, 642, 642, 697, 697, 743, 743]}, "dispersion_cm-1": {"(ζ, 0, 0)": {"ζ = 0": [0, 0, 0, 56, 56, 58, 58, 74, 74, 84, 93, 94, 95, 101, 105, 106, 106, 107, 113, 113, 119, 119, 128, 128, 128, 132, 132, 143, 148, 149, 157, 161, 163, 163, 173, 173, 173, 179, 201, 204, 205, 236, 240, 243, 243, 247, 253, 254, 258, 258, 292, 292, 299, 309, 320, 325, 325, 326, 326, 354, 360, 364, 383, 383, 387, 397, 416, 416, 423, 423, 492, 493, 493, 498, 514, 552, 552, 563, 563, 569, 582, 584, 620, 620, 631, 664, 698, 706, 754, 758], "ζ = 1/4*": [41, 48, 69, 72, 74, 74, 85, 85, 86, 88, 89, 101, 101, 103, 104, 104, 106, 108, 108, 119, 127, 127, 128, 129, 138, 138, 143, 152, 152, 156, 161, 165, 167, 176, 179, 191, 191, 193, 207, 208, 213, 228, 240, 245, 248, 252, 259, 261, 262, 267, 286, 293, 301, 306, 311, 319, 320, 328, 343, 344, 350, 356, 382, 386, 401, 408, 414, 422, 423, 431, 472, 491, 492, 507, 520, 523, 554, 565, 571, 573, 584, 603, 619, 629, 644, 657, 692, 704, 744, 755], "ζ = 1/2": [67, 76, 78, 78, 80, 83, 83, 84, 86, 87, 94, 94, 96, 99, 99, 104, 113, 115, 118, 124, 124, 128, 135, 135, 143, 151, 159, 164, 170, 171, 172, 172, 177, 179, 182, 188, 206, 215, 217, 217, 220, 222, 233, 252, 260, 260, 264, 269, 277, 279, 280, 287, 298, 300, 308, 308, 309, 319, 344, 347, 356, 360, 382, 385, 413, 414, 418, 421, 429, 435, 459, 491, 491, 492, 524, 535, 551, 554, 556, 566, 618, 619, 628, 628, 646, 665, 675, 709, 732, 751]}, "(ζ, ζ, 0)": {"ζ = 0": [0, 0, 0, 56, 56, 58, 58, 74, 74, 84, 93, 94, 95, 101, 105, 106, 106, 107, 113, 113, 119, 119, 128, 128, 128, 132, 132, 143, 148, 149, 157, 161, 163, 163, 173, 173, 173, 179, 201, 204, 205, 236, 240, 243, 243, 247, 253, 254, 258, 258, 292, 292, 299, 309, 320, 325, 325, 326, 326, 354, 360, 364, 383, 383, 387, 397, 416, 416, 423, 423, 492, 493, 493, 498, 514, 552, 552, 563, 563, 569, 582, 584, 620, 620, 631, 664, 698, 706, 754, 758], "ζ = 1/3*": [75, 75, 78, 78, 80, 82, 82, 89, 90, 91, 94, 94, 101, 103, 103, 104, 113, 113, 118, 118, 133, 141, 146, 146, 152, 152, 166, 167, 167, 170, 170, 170, 173, 178, 178, 183, 213, 213, 214, 227, 227, 227, 227, 244, 258, 258, 258, 265, 283, 286, 286, 296, 303, 303, 304, 304, 314, 320, 346, 346, 352, 352, 386, 386, 414, 417, 419, 425, 434, 434, 461, 461, 488, 491, 528, 528, 553, 553, 587, 587, 601, 601, 617, 642, 655, 655, 697, 697, 728, 746], "ζ = 1/2": [67, 76, 78, 78, 80, 83, 83, 84, 86, 87, 94, 94, 96, 99, 99, 104, 113, 115, 118, 124, 124, 128, 135, 135, 143, 151, 159, 164, 170, 171, 172, 172, 177, 179, 182, 188, 206, 215, 217, 217, 220, 222, 233, 252, 260, 260, 264, 269, 277, 279, 280, 287, 298, 300, 308, 308, 309, 319, 344, 347, 356, 360, 382, 385, 413, 414, 418, 421, 429, 435, 459, 491, 491, 492, 524, 535, 551, 554, 556, 566, 618, 619, 628, 628, 646, 665, 675, 709, 732, 751]}, "(0, 0, ζ)": {"ζ = 0": [0, 0, 0, 56, 56, 58, 58, 74, 74, 84, 94, 94, 95, 101, 105, 106, 106, 113, 113, 119, 119, 122, 128, 128, 128, 128, 132, 132, 148, 149, 157, 161, 163, 163, 173, 173, 173, 173, 201, 205, 205, 215, 240, 243, 243, 247, 253, 254, 258, 258, 292, 292, 299, 299, 325, 325, 326, 326, 354, 360, 364, 364, 383, 383, 387, 387, 416, 416, 423, 423, 492, 492, 493, 493, 552, 552, 563, 563, 566, 569, 582, 584, 620, 620, 631, 631, 694, 706, 754, 758], "ζ = 1/4*": [15, 15, 33, 44, 44, 67, 67, 74, 74, 83, 89, 92, 96, 100, 107, 107, 109, 112, 112, 119, 119, 123, 126, 126, 128, 128, 131, 131, 135, 137, 164, 164, 171, 171, 173, 175, 179, 179, 197, 201, 201, 208, 243, 246, 246, 248, 252, 253, 257, 257, 293, 293, 298, 298, 326, 326, 326, 326, 355, 359, 365, 365, 383, 383, 386, 386, 417, 417, 422, 422, 492, 492, 493, 493, 553, 553, 561, 561, 567, 569, 582, 584, 622, 622, 629, 629, 698, 706, 755, 757], "ζ = 1/2": [30, 30, 30, 30, 64, 64, 72, 72, 72, 72, 89, 89, 98, 98, 110, 110, 110, 110, 121, 121, 122, 122, 122, 122, 127, 127, 130, 130, 130, 130, 167, 167, 167, 167, 187, 187, 191, 191, 191, 191, 194, 194, 249, 249, 250, 250, 252, 252, 252, 252, 295, 295, 295, 295, 326, 326, 326, 326, 357, 357, 365, 365, 385, 385, 385, 385, 420, 420, 420, 420, 492, 492, 492, 492, 557, 557, 557, 557, 568, 568, 583, 583, 626, 626, 626, 626, 703, 703, 756, 756]}}, "density_of_states": {"bin_width_cm-1": 40, "percent_of_modes": [0, 6, 15, 10, 10, 6, 7, 8, 5, 3, 6, 1, 4, 3, 4, 3, 2, 2, 2]}, "mean_frequency_cm-1": 296, "mean_frequency_by_element_cm-1": {"Ba": 99, "Zn": 166, "Ru": 259, "O": 385}, "debye_temperature_of_the_mean_frequency_K": 568, "widest_gap_cm-1": 22, "branch_groups": [{"branches": 62, "range_cm-1": [0, 365], "kinetic_energy_percent": {"O": 46, "Ba": 29, "Ru": 15}}, {"branches": 8, "range_cm-1": [382, 435], "kinetic_energy_percent": {"O": 95}}, {"branches": 16, "range_cm-1": [457, 665], "kinetic_energy_percent": {"O": 89, "Ru": 11}}, {"branches": 2, "range_cm-1": [675, 709], "kinetic_energy_percent": {"O": 94}}, {"branches": 2, "range_cm-1": [728, 758], "kinetic_energy_percent": {"O": 93}}], "zero_point_energy_meV_per_atom": 55.1, "vibrational_free_energy_meV_per_atom": {"50 K": 55, "100 K": 52, "200 K": 40, "298 K": 19, "600 K": -84, "1000 K": -277}, "vibrational_entropy_J_per_K_mol_atoms": {"50 K": 2.1, "100 K": 7.2, "200 K": 16.8, "298 K": 24.3, "600 K": 39.9, "1000 K": 52.2}, "isochoric_heat_capacity_J_per_K_mol_atoms": {"50 K": 4.6, "100 K": 10.4, "200 K": 17.2, "298 K": 20.4, "600 K": 23.6, "1000 K": 24.4}, "isochoric_specific_heat_at_298_K_J_per_g_K": 0.372, "mean_on_site_force_constant_N_per_m": {"Ba": 90, "Zn": 115, "Ru": 558, "O": 169}, "rms_displacement_along_one_axis_at_298_K_Å": {"Ba": 0.084, "Zn": 0.076, "Ru": 0.061, "O": 0.092}, "rms_displacement_along_one_axis_at_0_K_Å": {"Ba": 0.037, "Zn": 0.041, "Ru": 0.031, "O": 0.06}, "rms_displacement_by_axis_at_298_K_Å": {"Ba": {"c": 0.089, "perpendicular to c": 0.081}, "Zn": {"c": 0.076, "perpendicular to c": 0.077}, "Ru": {"c": 0.062, "perpendicular to c": 0.061}, "O": {"c": 0.092, "perpendicular to c": 0.092}}}, "measured": ["Measured: Debye temperature 390 K (polycrystal, calorimetric, heat capacity)."], "ground_state": {"method": "r²SCAN", "program": "dft", "energy_above_hull_meV_per_atom": 0, "magnetic_order": "antiferromagnetic"}, "notes_on_the_results": {"notes": ["The optical frequencies at Γ are without the shift of the longitudinal modes, which takes none above the highest.", "The zone's boundary is listed only where a wave doubles the cell. The softest mode there has 51% of its kinetic energy on Ba, 23% on Ru and 18% on O, and moves the atoms mostly perpendicular to c.", "The forces are those of its calculated antiferromagnetic order at 0 K.", "The remaining notes are on the crystal's structure and ground state.", "Without a U, the gap in r²SCAN of a compound with moments on an open d shell can be several times too narrow.", "The ground state leaves out spin–orbit coupling, which is strong on Ru, and can change or remove the moments, and with them the order and any gap."]}, "run_times": {"this_property": ["r²SCAN single point, 50 runs (spin-polarised): from 46 s (30 atoms, 144 k-points) to 6.5 min (60 atoms, 72 k-points) on 16 vCPUs, summing to 2.7 h.", "PBEsol+U single point (30 atoms, 32 k-points, spin-polarised): 29 s on 4 vCPUs (AMD EPYC).", "PBEsol+U single point (30 atoms, 147 k-points, spin-polarised): 27 s on 16 vCPUs (AMD EPYC).", "PBEsol+U relaxation (30 atoms, 32 k-points, spin-polarised, 7 steps): 22 s on 16 vCPUs (AMD EPYC).", "PBEsol+U single point with band energies, 3 runs (30 atoms, 147 k-points, spin-polarised): from 25 s (bands at 10 k-points) to 53 s (bands at 41 k-points) on 16 vCPUs (AMD EPYC), summing to 1.8 min.", "PBEsol+U DFPT permittivity and Born charges with their ground state (30 atoms, 108 k-points, 144-point k-mesh for the field's response in a reduced basis, spin-polarised): 9.1 min on 16 vCPUs (AMD EPYC).", "phonopy, phonon spectrum and thermal properties from given force constants (30 atoms): 7 s on 4 vCPUs (AMD EPYC).", "phonopy, phonon density of states from given force constants (30 atoms): 4 s on 4 vCPUs (AMD EPYC).", "phonopy, phonon dispersion from given force constants (30 atoms): 2 s on 4 vCPUs (AMD EPYC).", "Together these used 47 vCPU-hours."]}}